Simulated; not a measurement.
{"formula": "TaPd6Cu", "space_group": "P4/mmm", "property": "relaxed structure and formation energy", "method": {"name": "r²SCAN", "program": "dft", "known_error": "On alloys and other crystals with few anions or none in our tests, it missed measured formation enthalpies by 0.05 eV per atom and volumes by 1.5% on average. Its competing phases and elements may have used any of our builds. Put on one zero, their energies agreed within 0.13 meV per atom in nine of ten, but about one magnetic run in fifty ended in another state."}, "notes": ["A learned potential took the relaxation's first steps, and DFT finished it. No distortion of lower symmetry was looked for, except any that an order of spins or orbitals brings, so the crystal may be unstable against one.", "The values with spin–orbit coupling rest on a further run, with no atom moved. All the others leave it out.", "The hull is built from a list of measured and predicted phases of these elements, in the same method. Most of those were relaxed by a learned potential and then loosely by DFT, which in a few left the potential's cell as it was.", "In our tests the cohesive energies of 22 transition metals missed by 0.4 eV per atom on average, and a compound carries its elements' errors in proportion.", "The states at the Fermi level are averaged over about 0.1 eV.", "A label such as Pd1 counts that element's sites, in the structure's order.", "The formation energy is relative to bcc Ta, fcc Pd (ferromagnetic in r²SCAN, unlike the real metal; the moments lower that metal by about 10 meV per Pd atom) and fcc Cu."], "caution": "Some of these results are doubtful; see the notes after them.", "values": {"formation_energy_eV_per_atom": -0.331, "energy_above_hull_meV_per_atom": 5, "cohesive_energy_eV_per_atom": 4.89, "band_gap_eV": 0.0, "states_at_fermi_level_per_eV_per_atom": 0.67, "unenhanced_sommerfeld_coefficient_mJ_per_K2_per_mol_of_atoms": 1.58, "density_g_per_cm3": 12.45, "volume_Å3_per_atom": 14.72, "magnetic_order": "none", "formation_energy_with_spin_orbit_eV_per_atom": -0.331, "band_gap_with_spin_orbit_eV": 0.0, "states_at_fermi_level_with_spin_orbit_per_eV_per_atom": 0.67, "dimensions_of_bonding": 3, "is_polar": false, "nearest_neighbours_Å": {"Pd–Pd": 2.73, "Ta–Pd": 2.73, "Pd–Cu": 2.76}, "neighbours": {"Ta": "12 Pd (8 at 2.73 and 4 at 2.76 Å) [cuboctahedron]", "Pd1": "8 Pd at 2.73 Å and 4 Ta at 2.76 Å [cuboctahedron]", "Pd2": "8 Pd at 2.76 Å and 4 Cu at 2.76 Å [cuboctahedron]", "Pd3": "2 Ta at 2.73 Å, 8 Pd (2 at 2.73 and 6 at 2.76 Å) and 2 Cu at 2.76 Å [cuboctahedron]", "Cu": "12 Pd at 2.76 Å [cuboctahedron]"}, "shortest_distances_of_other_pairs_Å": {"Ta–Cu": 3.86, "Ta–Ta": 3.9, "Cu–Cu": 3.9}, "lowest_mixture_of_other_formulas": [{"formula": "TaPd5", "space_group": "Cmmm", "share_of_atoms": 0.688, "formation_energy_eV_per_atom": -0.4, "structure_is_from": "Alexandria"}, {"formula": "Pd3Cu4", "space_group": "R-3", "share_of_atoms": 0.219, "formation_energy_eV_per_atom": -0.121, "structure_is_from": "Alexandria"}, {"formula": "TaPd8", "space_group": "I4/mmm", "share_of_atoms": 0.094, "formation_energy_eV_per_atom": -0.328, "structure_is_from": "OQMD"}], "energy_above_that_mixture_meV_per_atom": 1}, "structure": {"cell": {"a": 3.904, "c": 7.73}, "sites": [["Ta", "1a", 0, 0, 0], ["Pd", "1c", 0.5, 0.5, 0], ["Pd", "1d", 0.5, 0.5, 0.5], ["Pd", "4i", 0, 0.5, 0.2478], ["Cu", "1b", 0, 0, 0.5]], "relaxed_in": "r²SCAN", "before_relaxation": {"source": "a calculated one from the Alexandria database", "space_group": "P4/mmm", "cell": {"a": 3.951, "c": 7.788}, "sites": [["Ta", "1a", 0, 0, 0], ["Pd", "1c", 0.5, 0.5, 0], ["Pd", "1d", 0.5, 0.5, 0.5], ["Pd", "4i", 0, 0.5, 0.2477], ["Cu", "1b", 0, 0, 0.5]]}}, "notes_on_the_results": {"notes": ["The crystal lies 5 meV per atom above another structure of this formula, one built by analogy with a form of TiPd₆Cu, in space group P4/mmm too but with its atoms arranged differently. That structure has a formation energy of −0.337 eV per atom and 14.7 Å³ per atom, and is listed with 8 atoms in its primitive cell. On its own mesh of k-points, that structure's gap is zero in r²SCAN.", "The relaxed crystal is itself among the listed phases, one from Alexandria.", "No lower state came from starting with parallel or opposed spins."]}, "run_times": {"relaxation_and_ground_state": ["The learned potential PET-MAD, first guess at the structure, which DFT may not use (8 atoms): 9 s on 4 vCPUs (Intel Xeon).", "r²SCAN single point, 12 runs: from 4 s (8 atoms, 64 k-points, spin-polarised) to 21 s (16 atoms, 150 k-points, spin-polarised, light settings) on 4 vCPUs, summing to 2.2 min.", "r²SCAN single point (16 atoms, 192 k-points, spin-polarised, light settings): 21 s on 16 vCPUs (AMD EPYC).", "r²SCAN relaxation, 2 runs (8 atoms): 13 s (300 k-points, 5 steps) and 16 s (810 k-points, 6 steps) on 4 vCPUs.", "r²SCAN single point with band energies (8 atoms, 384 k-points, bands at 175 k-points): 14 s on 4 vCPUs (Intel Xeon 6975P-C).", "r²SCAN single point with density of states (8 atoms, 144 k-points, 1,152-point k-mesh for the density of states): 10 s on 4 vCPUs (Intel Xeon 6975P-C).", "r²SCAN+SOC single point with density of states (8 atoms, 144 k-points, 1,152-point k-mesh for the density of states): 27 s on 4 vCPUs (Intel Xeon 6975P-C).", "Together these used 20 vCPU-minutes."]}}